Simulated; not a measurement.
{"formula": "Li2V2O5F2", "space_group": "Cc", "property": "effective masses", "method": {"name": "r²SCAN without spin–orbit coupling or phonons, as the bare bands' conductivity masses, averaged over each edge's carriers at 300 K", "program": "The DFT code and BoltzTraP2 26.3.1"}, "notes": ["A carrier's mass is the harmonic mean over directions.", "The distance to the next band is the least at one k-point, among the states within 0.1 eV of the edge.", "Coordinates of k are in the reciprocal axes of the conventional cell.", "The remaining notes are on the crystal's structure and ground state.", "In our tests on thirteen oxides of pentavalent V, the gap in r²SCAN was from 13% narrower than the measured one to 30% wider, and more often wider."], "caution": "Some of these results are doubtful; see the notes after them.", "structure": {"cell": {"a": 12.259, "b": 7.098, "c": 6.745, "beta": 122}, "sites": [["Li", "4a", 0, 0.0051, 0], ["Li", "4a", 0.0906, 0.2835, 0.3402], ["V", "4a", 0.1548, 0.2863, 0.9227], ["V", "4a", 0.3739, 0.0065, 0.3731], ["O", "4a", 0.035, 0.2952, 0.9764], ["O", "4a", 0.2054, 0.5013, 0.4499], ["O", "4a", 0.2744, 0.1864, 0.2153], ["O", "4a", 0.2724, 0.1656, 0.8327], ["O", "4a", 0.4211, 0.0674, 0.6702], ["F", "4a", 0.039, 0.2872, 0.5839], ["F", "4a", 0.069, 0.0237, 0.3167]], "relaxed_in": "r²SCAN", "starting_structure": "a calculated one from the Materials Project"}, "values": {"electron_mass_mₑ": 3.4, "electron_masses_by_direction_mₑ": {"at 2° from c": 1.5, "at 2° from the normal to the bc plane": 6.4, "along b": 18}, "electron_density_of_states_mass_mₑ": 7.1, "effective_density_of_conduction_states_at_300_K_per_cm3": 4.7e+20, "conduction_bottom_at": "near k = (0.29, 0.02, −0.56)", "distance_to_the_next_conduction_band_eV": 0.0, "hole_mass_mₑ": 3.0, "hole_masses_by_direction_mₑ": {"at 13° from c": 1.5, "at 13° from the normal to the bc plane": 3.8, "along b": 15}, "hole_density_of_states_mass_mₑ": 5.1, "effective_density_of_valence_states_at_300_K_per_cm3": 2.9e+20, "valence_top_at": "near k = (0.29, 0.02, −0.56)", "distance_to_the_next_valence_band_eV": 0.0}, "ground_state": {"method": "r²SCAN", "program": "dft", "energy_above_hull_meV_per_atom": 72, "magnetic_order": "none"}, "notes_on_the_results": {"notes": ["The remaining notes are on the crystal's structure and ground state.", "Learned potentials relaxed some other structures of this formula and put them higher, and DFT didn't calculate them, so one may still be lower."], "on_the_method": {"known_error": "We have no test on bands as narrow as its electrons', whose masses depend strongly on the functional, and whose real carriers often hop as small polarons, while in our tests the holes' masses of nine semiconductors were 13% off HSE06's."}}, "run_times": {"this_property": ["r²SCAN single point with band energies, 6 runs (22 atoms, 48 k-points): from 11 s (bands at 59 k-points) to 75 s (bands at 320 k-points) on 16 vCPUs, summing to 3.2 min.", "r²SCAN single point with band energies (22 atoms, 48 k-points, bands at 2 k-points): 14 s on 4 vCPUs (Intel Xeon).", "BoltzTraP2, band interpolation and Boltzmann transport (22 atoms, 9 bands, 639 irreducible k-points): 27 s on 4 vCPUs (AMD EPYC).", "Together these used 55 vCPU-minutes."]}}